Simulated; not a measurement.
{"formula": "LiInTe2", "space_group": "I-42d", "property": "electronic permittivity and Born charges", "method": {"name": "HSE06 perturbation theory, with the ions held, on the structure from r²SCAN+rVV10", "program": "dft", "known_error": "In our tests of HSE06 on 19 crystals without moments, the electronic permittivity was typically 2% from the measured one, and at worst 35% too low."}, "notes": ["Those differ slightly, which adds to the error of any difference between the runs, and can by itself fail a check.", "The indices and the reflectance, at normal incidence, hold well below the gap and above the vibrations, and the polarisability is by Clausius and Mossotti's relation. A single permittivity is a mean over directions, and the single index and the reflectance follow from the mean electronic permittivity. The principal indices are listed lowest first, and the birefringence is their spread.", "Tensors have x along a and y in the plane of a and b, and a Born tensor is that of the atom at its site's listed position, with a row for each direction of the field.", "The structure's stability wasn't tested in HSE06.", "The values leave out spin–orbit coupling.", "The remaining notes are on the crystal's structure and ground state.", "The gap in r²SCAN+rVV10 is typically 20 to 30% too narrow, by our tests.", "With spin–orbit coupling a gap in r²SCAN+rVV10 is usually too narrow, so it needn't be nearer the real one than the gap without."], "values": {"electronic_permittivity": 6.25, "refractive_index": 2.5, "principal_refractive_indices": [2.474, 2.474, 2.55], "birefringence": 0.076, "reflectance_below_the_gap": 0.184, "electronic_polarisability_Å3_per_formula_unit": 19.8, "electronic_permittivity_tensor": [[6.12, 0, 0], [0, 6.12, 0], [0, 0, 6.5]], "born_charges_e": [{"site": "Li", "mean": 0.99, "tensor": [[1.06, 0.22, 0], [-0.22, 1.06, 0], [0, 0, 0.84]]}, {"site": "In", "mean": 2.69, "tensor": [[2.55, -0.61, 0], [0.61, 2.55, 0], [0, 0, 2.97]]}, {"site": "Te", "mean": -1.84, "tensor": [[-1.65, 0, 0], [0, -1.96, 0.38], [0, 0.34, -1.91]]}]}, "structure": {"cell": {"a": 6.441, "c": 12.598}, "sites": [["Li", "4a", 0, 0, 0], ["In", "4b", 0, 0, 0.5], ["Te", "8d", 0.2422, 0.25, 0.125]], "relaxed_in": "r²SCAN+rVV10", "starting_structure": "a calculated one from the Materials Project"}, "ground_state": {"method": "r²SCAN+rVV10", "program": "dft", "energy_above_hull_meV_per_atom": 0, "magnetic_order": "none"}, "notes_on_the_results": {"notes": ["The field's first k-mesh was too coarse, so HSE06's response is from a finer one."]}, "run_times": {"this_property": ["HSE06 single point (8 atoms, 16 k-points): 11 s on 16 vCPUs (AMD EPYC).", "HSE06 DFPT permittivity and Born charges with their ground state (8 atoms, 16 k-points): 6.4 min on 16 vCPUs (AMD EPYC).", "r²SCAN DFPT permittivity and Born charges with their ground state (8 atoms, 16 k-points): 63 s on 4 vCPUs (AMD EPYC).", "r²SCAN DFPT permittivity and Born charges with their ground state (8 atoms, 75 k-points, further k-points of its own for the field's response): 1.9 min on 4 vCPUs (AMD EPYC 7R13).", "HSE06 DFPT permittivity and Born charges with their ground state (8 atoms, 75 k-points, further k-points of its own for the field's response): 78 s on 32 vCPUs (AMD EPYC).", "Together these used 2.6 vCPU-hours."]}}